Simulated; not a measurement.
{"formula": "ZrPd4Au7", "space_group": "P-1", "property": "relaxed structure and formation energy", "method": {"name": "r²SCAN", "program": "our DFT code", "known_error": "On alloys and other crystals with few anions or none in our tests, it missed measured formation enthalpies by 0.05 eV per atom and volumes by 1.5% on average. Its competing phases and elements may have used any of our builds. Put on one zero, their energies agreed within 0.13 meV per atom in nine of ten, but about one magnetic run in fifty ended in another state."}, "notes": ["A learned potential took the relaxation's first steps, and DFT finished it. No distortion of lower symmetry was looked for, except any that an order of spins or orbitals brings, so the crystal may be unstable against one.", "The values with spin–orbit coupling rest on a further run, with no atom moved. All the others leave it out. In our tests on six compounds, our DFT code and VASP differed by 0.01 eV per atom on average in the coupling's effect on the formation energy.", "The hull is built from a list of measured and predicted phases of these elements, in the same method. Most of those were relaxed by a learned potential and then loosely by DFT, which in a few left the potential's cell as it was.", "In our tests the cohesive energies of 22 transition metals missed by 0.4 eV per atom on average, and a compound carries its elements' errors in proportion.", "The states at the Fermi level are averaged over about 0.1 eV.", "A label such as Pd1 counts that element's sites, in the structure's order.", "The formation energy is relative to ω-Zr (lower in r²SCAN than its usual form), fcc Pd (ferromagnetic in r²SCAN, unlike the real metal; the moments lower that metal by about 10 meV per Pd atom) and fcc Au.", "Our list of phases has no other structure of this formula, so none was compared."], "values": {"formation_energy_eV_per_atom": -0.285, "energy_above_hull_meV_per_atom": 45, "cohesive_energy_eV_per_atom": 4.12, "band_gap_eV": 0.0, "states_at_fermi_level_per_eV_per_atom": 0.36, "unenhanced_sommerfeld_coefficient_mJ_per_K2_per_mol_of_atoms": 0.86, "density_g_per_cm3": 15.57, "volume_Å3_per_atom": 16.85, "magnetic_order": "none", "formation_energy_with_spin_orbit_eV_per_atom": -0.295, "band_gap_with_spin_orbit_eV": 0.0, "states_at_fermi_level_with_spin_orbit_per_eV_per_atom": 0.37, "dimensions_of_bonding": 3, "is_polar": false, "nearest_neighbours_Å": {"Zr–Pd": 2.8, "Pd–Au": 2.81, "Au–Au": 2.83}, "neighbours": {"Zr": "4 Pd (2 at 2.80 and 2 at 2.81 Å) and 8 Au (2 at 2.88, 4 at 2.90 and 2 at 2.93 Å) [cuboctahedron]", "Pd1 and Pd2": "1 Zr at 2.80 to 2.81 Å, 8 Au at 2.81 to 2.93 Å and 3 Pd at 2.84 to 2.97 Å [cuboctahedron]", "Au1": "4 Pd (2 at 2.84 and 2 at 2.85 Å), 6 Au (2 at 2.86, 2 at 2.89 and 2 at 2.91 Å) and 2 Zr at 2.90 Å [cuboctahedron]", "Au2": "6 Au at 2.83 to 2.92 Å, 5 Pd at 2.87 to 2.93 Å and 1 Zr at 2.90 Å [cuboctahedron]", "Au3": "4 Pd at 2.81 to 2.90 Å, 7 Au at 2.87 to 2.92 Å and 1 Zr at 2.88 Å [cuboctahedron]", "Au4": "5 Pd at 2.83 to 2.92 Å, 6 Au at 2.84 to 2.92 Å and 1 Zr at 2.93 Å [cuboctahedron]"}, "lowest_mixture_of_other_formulas": [{"formula": "ZrPd3Au4", "space_group": "Immm", "share_of_atoms": 0.667, "formation_energy_eV_per_atom": -0.449, "structure_is_from": "OQMD"}, {"formula": "PdAu3", "space_group": "I4/mmm", "share_of_atoms": 0.333, "formation_energy_eV_per_atom": -0.092, "structure_is_from": "the Materials Project"}], "energy_above_that_mixture_meV_per_atom": 45}, "structure": {"cell": {"a": 5.79, "b": 6.376, "c": 6.464, "alpha": 95.61, "beta": 116.51, "gamma": 103.4}, "sites": [["Zr", "1a", 0, 0, 0], ["Pd", "2i", 0.2468, 0.3289, 0.8389], ["Pd", "2i", 0.4898, 0.3225, 0.3289], ["Au", "1d", 0.5, 0, 0], ["Au", "2i", 0.0017, 0.338, 0.335], ["Au", "2i", 0.2456, 0.9984, 0.4968], ["Au", "2i", 0.2597, 0.6628, 0.1695]], "relaxed_in": "r²SCAN", "before_relaxation": {"source": "a calculated one from the Alexandria database", "space_group": "P-1", "cell": {"a": 5.83, "b": 6.46, "c": 6.507, "alpha": 95.71, "beta": 116.36, "gamma": 103.39}, "sites": [["Zr", "1a", 0, 0, 0], ["Pd", "2i", 0.2472, 0.3291, 0.8386], ["Pd", "2i", 0.4902, 0.3238, 0.3292], ["Au", "1d", 0.5, 0, 0], ["Au", "2i", 0.0018, 0.3378, 0.3351], ["Au", "2i", 0.246, 0.9984, 0.4968], ["Au", "2i", 0.2591, 0.6629, 0.169]]}}, "notes_on_the_results": {"notes": ["No lower state came from starting with parallel spins."]}, "run_times": {"relaxation_and_ground_state": ["The learned potential PET-MAD, first guess at the structure, which DFT may not use (12 atoms): 11 s on 4 vCPUs (AMD EPYC).", "Our DFT code, r²SCAN single point (12 atoms, 48 k-points, spin-polarised): 14 s on 4 vCPUs (AMD EPYC).", "Our DFT code, r²SCAN single point, 4 runs (12 atoms): from 7 s (180 k-points, light settings) to 20 s (504 k-points) on 16 vCPUs (AMD EPYC), summing to 56 s.", "Our DFT code, r²SCAN relaxation (12 atoms, 210 k-points, 5 steps): 21 s on 16 vCPUs (Intel Xeon).", "Our DFT code, r²SCAN single point with band energies (12 atoms, 240 k-points, bands at 574 k-points): 34 s on 16 vCPUs (AMD EPYC).", "Our DFT code, r²SCAN single point with density of states (12 atoms, 100 k-points, 800-point k-mesh for the density of states): 15 s on 16 vCPUs (AMD EPYC).", "Our DFT code, r²SCAN+SOC single point with density of states (12 atoms, 100 k-points, 800-point k-mesh for the density of states): 93 s on 16 vCPUs (AMD EPYC).", "Together these used 60 vCPU-minutes."]}}